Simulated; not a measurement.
{"formula": "CaPdAl2", "space_group": "Pnma", "property": "relaxed structure and formation energy", "method": {"name": "r²SCAN", "program": "dft", "known_error": "On alloys and other crystals with few anions or none in our tests, it missed measured formation enthalpies by 0.05 eV per atom and volumes by 1.5% on average. Its competing phases and elements may have used any of our builds. Put on one zero, their energies agreed within 0.13 meV per atom in nine of ten, but about one magnetic run in fifty ended in another state."}, "notes": ["A learned potential took the relaxation's first steps, and DFT finished it. No distortion of lower symmetry was looked for, except any that an order of spins or orbitals brings, so the crystal may be unstable against one.", "The hull is built from a list of measured and predicted phases of these elements, in the same method. Most of those were relaxed by a learned potential and then loosely by DFT, which in a few left the potential's cell as it was.", "In our tests the cohesive energies of 22 transition metals missed by 0.4 eV per atom on average, and a compound carries its elements' errors in proportion.", "The states at the Fermi level are averaged over about 0.1 eV.", "A label such as Ca1 counts that element's sites, in the structure's order.", "The formation energy is relative to fcc Ca, fcc Pd (ferromagnetic in r²SCAN, unlike the real metal; the moments lower that metal by about 10 meV per Pd atom) and fcc Al."], "structure": {"cell": {"a": 15.431, "b": 7.254, "c": 5.658}, "sites": [["Ca", "4c", 0.1039, 0.25, 0.227], ["Ca", "4c", 0.367, 0.25, 0.5304], ["Pd", "4c", 0.1889, 0.25, 0.7681], ["Pd", "4c", 0.4284, 0.25, 0.0166], ["Al", "8d", 0.0451, 0.0615, 0.7088], ["Al", "8d", 0.2119, 0.5552, 0.5452]], "relaxed_in": "r²SCAN", "before_relaxation": {"source": "a calculated one from the Alexandria database", "space_group": "Pnma", "cell": {"a": 15.46, "b": 7.312, "c": 5.651}, "sites": [["Ca", "4c", 0.1045, 0.25, 0.2347], ["Ca", "4c", 0.3658, 0.25, 0.5302], ["Pd", "4c", 0.1881, 0.25, 0.7697], ["Pd", "4c", 0.4284, 0.25, 0.0178], ["Al", "8d", 0.043, 0.0604, 0.7195], ["Al", "8d", 0.2122, 0.5545, 0.5472]]}}, "values": {"formation_energy_eV_per_atom": -0.689, "energy_above_hull_meV_per_atom": 14, "cohesive_energy_eV_per_atom": 4.03, "band_gap_eV": 0.0, "states_at_fermi_level_per_eV_per_atom": 0.33, "unenhanced_sommerfeld_coefficient_mJ_per_K2_per_mol_of_atoms": 0.77, "density_g_per_cm3": 4.2, "volume_Å3_per_atom": 19.79, "magnetic_order": "none", "dimensions_of_bonding": 3, "is_polar": false, "nearest_neighbours_Å": {"Pd–Al": 2.54, "Ca–Pd": 2.91}, "neighbours": {"Ca1": "3 Pd (1 at 2.91, 1 at 3.07 and 1 at 3.33 Å) and 10 Al at 3.18 to 3.36 Å", "Ca2": "3 Pd (1 at 2.91 and 2 at 3.06 Å) and 10 Al at 3.20 to 3.46 Å", "Pd1": "6 Al (2 at 2.57, 2 at 2.61 and 2 at 2.63 Å) and 3 Ca (1 at 2.91, 1 at 3.06 and 1 at 3.33 Å)", "Pd2": "6 Al (2 at 2.54, 2 at 2.59 and 2 at 2.60 Å) and 3 Ca (1 at 2.91, 1 at 3.06 and 1 at 3.07 Å)", "Al1": "3 Pd (1 at 2.54, 1 at 2.60 and 1 at 2.63 Å), 3 Al (1 at 2.73, 1 at 2.86 and 1 at 2.88 Å) and 5 Ca at 3.18 to 3.41 Å", "Al2": "3 Pd (1 at 2.57, 1 at 2.59 and 1 at 2.61 Å), 4 Al (1 at 2.83, 1 at 2.86 and 2 at 3.17 Å) and 5 Ca at 3.26 to 3.46 Å [distorted anticuboctahedron]"}, "shortest_distances_of_other_pairs_Å": {"Ca–Ca": 3.82, "Pd–Pd": 3.95}, "lowest_mixture_of_other_formulas": [{"formula": "CaPd2Al3", "space_group": "P6/mmm", "share_of_atoms": 0.5, "formation_energy_eV_per_atom": -0.808}, {"formula": "Ca2PdAl3", "space_group": "P6_3/mmc", "share_of_atoms": 0.5, "formation_energy_eV_per_atom": -0.598, "structure_is_from": "Alexandria"}], "energy_above_that_mixture_meV_per_atom": 14}, "notes_on_the_results": {"notes": ["Another structure of this formula, one built by analogy with a form of CaPdIn₂, in space group Cmcm, lies 13 meV per atom below the crystal. That structure has a formation energy of −0.702 eV per atom and 19.9 Å³ per atom, and is listed with 8 atoms in its primitive cell. On its own mesh of k-points, that structure's gap is zero in r²SCAN.", "No moments survive from a start with parallel spins."]}, "run_times": {"relaxation_and_ground_state": ["The learned potential PET-MAD, first guess at the structure, which DFT may not use (32 atoms): 19 s on 4 vCPUs (AMD EPYC).", "r²SCAN single point (32 atoms, 18 k-points, spin-polarised): 67 s on 4 vCPUs (Intel Xeon).", "r²SCAN single point, 3 runs (32 atoms): from 23 s (60 k-points, light settings) to 47 s (168 k-points) on 16 vCPUs (Intel Xeon), summing to 1.7 min.", "r²SCAN relaxation (32 atoms, 64 k-points, 5 steps): 59 s on 16 vCPUs (Intel Xeon).", "r²SCAN single point with band energies (32 atoms, 80 k-points, bands at 102 k-points): 50 s on 16 vCPUs (Intel Xeon).", "Together these used 62 vCPU-minutes."]}}